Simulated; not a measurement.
{"material": "amorphous Sm₀.₉Ga₀.₁O₁.₅ on GaN", "family": "amorphous insulators on GaN and silicon carbide", "design": {"channel": "GaN", "host": "Sm", "guest": "Ga", "share": 0.1, "nitrogen": 0}, "what": "one cell of amorphous Sm₀.₉Ga₀.₁O₁.₅", "formula": "Ga4Sm36O60", "method": "Quenched from the melt with the learned potential PET-MAD, which also gave the vibrations, and relaxed with its cell in r²SCAN (our DFT code). The gap with vibrations is from one snapshot, so its difference from the gap at rest is noisy. A gap is at Γ. It passes over one filled level for every 20 anions, and up to as many empty ones that are spread over fewer than ten atoms. The optical permittivity is from r²SCAN in VASP.", "check_against_measurements": {"summary": "Barriers for holes were compared with 18 photoemission values from three groups, mostly of simple oxides on GaN. A change of insulator within one group's values was 0.63 eV off, against 1.03 eV for predicting no change, but among the metal oxides alone it was hardly better than predicting no change. Barriers for electrons failed the same check (1.6 eV off, no better than no change), and oxynitrides, the interface's own dipole and the other properties are unchecked.", "properties": {"barrier for holes": {"bar": "missed, with an error in a change of 0.63 eV, where 0.5 was allowed and predicting no change gives 1.03", "least_change_taken_as_resolved": "0.65 eV"}}, "failed": {"barrier for electrons": "an error in a change of 1.63 eV, against a bar of 0.50 and 1.60 for predicting no change"}}, "known_limit": "Against 12 measured cases on GaN and SiC, ten of this method's conduction edges were within about 0.8 eV, as often high as low. MgO's was about 3 eV too low, and that of an oxide of Al and Ti 1.5 eV too high. So a change in the barrier for electrons between insulators was no better than predicting none. Where our DFT code holds a lanthanide's 4f shell in the core, it uses pslibrary's PAW files with an added f projector. That projector was set by agreement with VASP, so a repeat in VASP isn't wholly independent.", "caveats": ["The learned potential treated Sm as Y. DFT has Sm with its 4f shell in the core, so the edges leave out any 4f levels.", "By our own rule, a cell is partly crystallised if its cations' strongest Bragg peak is over half a perfect crystal's. Glassy ones have 0.15 to 0.4 of it, and some lie between.", "The hybrid's gaps of these glasses can miss those of real films by about 2 eV either way. Silica's is 9.9 eV against a measured 8.9 (Afanas'ev and Stesmans, 2000), and MgO's barriers on GaN are 2.3 eV for holes and 0.1 for electrons, against a measured 1.2 and 2.8 (Supardan and colleagues, 2019)."], "quench_ps": 14.1, "partly_crystallised": false, "density_g_cm3": 6.964, "optical_permittivity_zz": 3.979, "gap_ev": {"r2scan": 3.812, "hse06": 4.787, "dielectric_dependent_pbe0": 5.531, "dielectric_dependent_pbe0_with_vibrations": 5.317}, "cations": {"Ga": {"anions_around": 4.5, "median_bond_angstrom": 1.901}, "Sm": {"anions_around": 6.056, "median_bond_angstrom": 2.347}}, "largest_force_left_ev_angstrom": 0.036, "structure_from_learned_potential": {"lattice_angstrom": [[11.407, 0.0, 0.0], [0.0, 11.407, 0.0], [0.0, 0.0, 11.407]], "sites_fractional": [["O", 0.7935, 0.4086, 0.324], ["Sm", 0.5546, 0.4233, 0.5769], ["Sm", 0.6013, 0.1451, 0.661], ["Sm", 0.7571, 0.9052, 0.886], ["O", 0.9127, 0.5363, 0.5275], ["O", 0.9025, 0.6022, 0.7702], ["O", 0.2705, 0.3248, 0.9605], ["Sm", 0.0823, 0.9004, 0.4424], ["Sm", 0.2956, 0.9253, 0.6899], ["Sm", 0.4713, 0.5421, 0.0614], ["O", 0.6234, 0.5325, 0.4367], ["O", 0.25, 0.8112, 0.5448], ["Sm", 0.1607, 0.945, 0.1551], ["Sm", 0.3869, 0.2515, 0.1039], ["O", 0.6757, 0.07, 0.8133], ["O", 0.5597, 0.3442, 0.9966], ["O", 0.0142, 0.272, 0.1375], ["O", 0.2617, 0.3433, 0.2189], ["Sm", 0.6106, 0.1451, 0.9763], ["O", 0.5476, 0.1748, 0.168], ["Sm", 0.553, 0.1235, 0.3498], ["Ga", 0.9319, 0.3893, 0.2303], ["O", 0.2282, 0.1235, 0.1219], ["O", 0.3997, 0.8144, 0.8139], ["O", 0.0231, 0.4746, 0.9342], ["Sm", 0.8222, 0.2514, 0.4539], ["O", 0.6999, 0.0897, 0.5065], ["Sm", 0.9133, 0.2927, 0.9628], ["O", 0.8624, 0.7573, 0.9782], ["Sm", 0.7569, 0.9268, 0.4273], ["O", 0.7173, 0.7463, 0.4892], ["O", 0.1526, 0.9886, 0.7958], ["Sm", 0.847, 0.7578, 0.6555], ["O", 0.2221, 0.5563, 0.4238], ["O", 0.4171, 0.1088, 0.9509], ["O", 0.9926, 0.3027, 0.3668], ["O", 0.9617, 0.2911, 0.6109], ["Sm", 0.4412, 0.918, 0.9668], ["O", 0.71, 0.3108, 0.5955], ["O", 0.4816, 0.273, 0.4619], ["O", 0.0358, 0.1853, 0.8717], ["Sm", 0.0595, 0.1341, 0.6904], ["Sm", 0.3231, 0.3828, 0.7788], ["O", 0.4815, 0.7254, 0.3354], ["Sm", 0.0433, 0.8611, 0.9032], ["O", 0.2404, 0.2142, 0.7222], ["Ga", 0.059, 0.5657, 0.8029], ["O", 0.3836, 0.5586, 0.8731], ["O", 0.2283, 0.8433, 0.3028], ["Ga", 0.5662, 0.6799, 0.4645], ["O", 0.5708, 0.9343, 0.3446], ["O", 0.2516, 0.9073, 0.9905], ["Sm", 0.6093, 0.8123, 0.1928], ["O", 0.6265, 0.5678, 0.9419], ["O", 0.4385, 0.0348, 0.6166], ["O", 0.2188, 0.3018, 0.4442], ["O", 0.8292, 0.4278, 0.096], ["O", 0.9948, 0.7433, 0.3331], ["O", 0.0435, 0.0333, 0.2978], ["Sm", 0.1565, 0.6595, 0.2635], ["O", 0.3577, 0.0747, 0.366], ["O", 0.1663, 0.045, 0.5507], ["O", 0.462, 0.7443, 0.0639], ["O", 0.3668, 0.4492, 0.5949], ["O", 0.7951, 0.9225, 0.2395], ["Sm", 0.2155, 0.1301, 0.922], ["Sm", 0.832, 0.4367, 0.6773], ["Sm", 0.8198, 0.5713, 0.9619], ["Sm", 0.9117, 0.789, 0.1627], ["O", 0.1395, 0.7048, 0.8268], ["Sm", 0.2808, 0.6224, 0.594], ["Sm", 0.5382, 0.6718, 0.7817], ["O", 0.9812, 0.9623, 0.0633], ["Sm", 0.1457, 0.2038, 0.2903], ["O", 0.4706, 0.6779, 0.5955], ["Sm", 0.3197, 0.1711, 0.5374], ["O", 0.7499, 0.6816, 0.2056], ["O", 0.6471, 0.5187, 0.7163], ["Sm", 0.3837, 0.8848, 0.403], ["Sm", 0.0758, 0.4205, 0.5048], ["O", 0.6224, 0.9423, 0.0314], ["Sm", 0.8056, 0.5945, 0.3761], ["O", 0.9154, 0.8938, 0.5301], ["O", 0.9113, 0.8955, 0.7756], ["O", 0.0371, 0.5115, 0.2239], ["O", 0.1502, 0.4966, 0.6879], ["O", 0.2747, 0.5728, 0.1103], ["O", 0.6886, 0.787, 0.7616], ["Sm", 0.674, 0.3341, 0.1805], ["O", 0.1048, 0.7548, 0.0923], ["O", 0.7804, 0.384, 0.8577], ["O", 0.7823, 0.1837, 0.0481], ["Sm", 0.1513, 0.4278, 0.0792], ["Sm", 0.2701, 0.7067, 0.9692], ["Ga", 0.617, 0.4139, 0.8548], ["O", 0.491, 0.419, 0.2112], ["Sm", 0.3595, 0.417, 0.3662], ["O", 0.7495, 0.1795, 0.2934], ["O", 0.5164, 0.315, 0.7562], ["Sm", 0.8809, 0.0848, 0.1806]]}, "structure_after_r2scan": {"lattice_angstrom": [[11.524, -0.076, 0.107], [-0.076, 11.678, 0.168], [0.107, 0.168, 11.79]], "sites_fractional": [["O", 0.7938, 0.4087, 0.3197], ["Sm", 0.5564, 0.4328, 0.5796], ["Sm", 0.5869, 0.147, 0.6538], ["Sm", 0.7582, 0.9156, 0.8943], ["O", 0.9086, 0.5193, 0.5219], ["O", 0.9078, 0.6076, 0.7658], ["O", 0.2579, 0.3221, 0.9612], ["Sm", 0.0809, 0.897, 0.441], ["Sm", 0.289, 0.917, 0.6899], ["Sm", 0.4798, 0.5439, 0.0666], ["O", 0.622, 0.541, 0.4324], ["O", 0.243, 0.8076, 0.5466], ["Sm", 0.1652, 0.9448, 0.1531], ["Sm", 0.3819, 0.2455, 0.1023], ["O", 0.6562, 0.0637, 0.8084], ["O", 0.5568, 0.3564, 0.9976], ["O", 0.0137, 0.2754, 0.1388], ["O", 0.2621, 0.3449, 0.2185], ["Sm", 0.6104, 0.1648, 0.9635], ["O", 0.5502, 0.176, 0.162], ["Sm", 0.5476, 0.1315, 0.348], ["Ga", 0.9338, 0.3894, 0.2304], ["O", 0.2225, 0.125, 0.1173], ["O", 0.4007, 0.812, 0.8115], ["O", 0.0259, 0.4808, 0.9292], ["Sm", 0.8193, 0.2559, 0.4537], ["O", 0.6965, 0.0939, 0.508], ["Sm", 0.9252, 0.2931, 0.9593], ["O", 0.8686, 0.7616, 0.9757], ["Sm", 0.7552, 0.9344, 0.426], ["O", 0.7165, 0.7511, 0.4948], ["O", 0.1428, 0.9833, 0.7909], ["Sm", 0.8402, 0.7646, 0.6609], ["O", 0.2273, 0.5515, 0.4239], ["O", 0.4174, 0.1145, 0.9535], ["O", 0.9938, 0.3032, 0.3619], ["O", 0.9561, 0.2753, 0.6063], ["Sm", 0.4506, 0.9253, 0.9544], ["O", 0.7066, 0.3118, 0.5987], ["O", 0.4825, 0.27, 0.4755], ["O", 0.0244, 0.1754, 0.8522], ["Sm", 0.0074, 0.0783, 0.6883], ["Sm", 0.3384, 0.3749, 0.7891], ["O", 0.4825, 0.736, 0.3471], ["Sm", 0.045, 0.8534, 0.9082], ["O", 0.287, 0.1969, 0.7368], ["Ga", 0.0616, 0.5698, 0.7986], ["O", 0.3905, 0.5575, 0.8823], ["O", 0.2289, 0.8434, 0.3051], ["Ga", 0.5683, 0.6837, 0.4661], ["O", 0.5701, 0.9442, 0.3458], ["O", 0.2529, 0.912, 0.9809], ["Sm", 0.6063, 0.8202, 0.1948], ["O", 0.6337, 0.5696, 0.9378], ["O", 0.4313, 0.016, 0.5885], ["O", 0.2201, 0.2991, 0.4412], ["O", 0.8386, 0.4299, 0.096], ["O", 0.9889, 0.7403, 0.3383], ["O", 0.0407, 0.0263, 0.296], ["Sm", 0.1611, 0.6582, 0.2668], ["O", 0.3459, 0.0848, 0.3561], ["O", 0.1535, 0.0411, 0.5565], ["O", 0.4652, 0.7506, 0.0592], ["O", 0.3631, 0.4403, 0.6023], ["O", 0.7928, 0.9209, 0.2387], ["Sm", 0.2095, 0.1265, 0.9096], ["Sm", 0.839, 0.4268, 0.6811], ["Sm", 0.8281, 0.5727, 0.9606], ["Sm", 0.9113, 0.7885, 0.1647], ["O", 0.1452, 0.7033, 0.8239], ["Sm", 0.2788, 0.6154, 0.5923], ["Sm", 0.5388, 0.6711, 0.7832], ["O", 0.9838, 0.9611, 0.0627], ["Sm", 0.1485, 0.1983, 0.2924], ["O", 0.4766, 0.6629, 0.597], ["Sm", 0.3086, 0.1703, 0.5467], ["O", 0.7446, 0.6843, 0.2031], ["O", 0.6559, 0.52, 0.7185], ["Sm", 0.3828, 0.8957, 0.4111], ["Sm", 0.0755, 0.41, 0.5066], ["O", 0.6247, 0.951, 0.0361], ["Sm", 0.8092, 0.5933, 0.3737], ["O", 0.9134, 0.911, 0.5406], ["O", 0.9129, 0.9132, 0.7744], ["O", 0.033, 0.5151, 0.2262], ["O", 0.1387, 0.497, 0.6844], ["O", 0.2811, 0.5751, 0.1171], ["O", 0.6898, 0.7946, 0.774], ["Sm", 0.6784, 0.3337, 0.1761], ["O", 0.109, 0.7534, 0.0925], ["O", 0.7805, 0.381, 0.8651], ["O", 0.7853, 0.1855, 0.0433], ["Sm", 0.1523, 0.4331, 0.0806], ["Sm", 0.2777, 0.7081, 0.9691], ["Ga", 0.6228, 0.4224, 0.8577], ["O", 0.4986, 0.4165, 0.216], ["Sm", 0.3644, 0.4145, 0.3655], ["O", 0.7495, 0.1773, 0.2927], ["O", 0.53, 0.318, 0.7701], ["Sm", 0.8813, 0.0866, 0.1783]]}, "run_times": ["r²SCAN and HSE06 on the channel's crystal in our DFT code (4 atoms): 11 s on 16 vCPUs (Intel Xeon).", "melt, quench and vibrations of the glass with PET-MAD, 6 runs (100 atoms): 1,388 to 3,920 s each on 4 vCPUs (AMD EPYC).", "r²SCAN relaxation of the glass in our DFT code, 6 runs (100 atoms): 283 to 720 s each on 16 vCPUs (Intel Xeon).", "levels of the glass in our DFT code, once with HSE06 and twice with dielectric-dependent PBE0, 6 runs (100 atoms): 407 to 651 s each on 16 vCPUs (Intel Xeon).", "melt and quench of the insulator on the channel with PET-MAD, 10 runs (277 atoms): 1,050 to 1,613 s each on 16 vCPUs (AMD EPYC).", "r²SCAN relaxation of the stack in our DFT code, 10 runs (367 atoms): 584 to 917 s each on 16 vCPUs (Intel Xeon)."]}